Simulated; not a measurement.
{"formula": "Pu2MnH6", "space_group": "Fm-3m", "property": "relaxed structure and formation energy", "method": {"name": "r²SCAN", "program": "dft", "known_error": "On compounds of Pa to Cm in our tests, with or without rVV10, it missed over 50 measured formation enthalpies by 0.07 to 0.08 eV per atom and 147 volumes by 2.2% on average."}, "notes": ["A learned potential took the relaxation's first steps, and DFT finished it. No distortion of lower symmetry was looked for, except any that an order of spins or orbitals brings, so the crystal may be unstable against one.", "The values with spin–orbit coupling rest on a further run, with no atom moved and the spins started along c. All the others leave it out. With Pa to Cm we haven't tested the coupling's effect on the formation energy against measurement, and it can differ much between functionals and between programs.", "The hull is built from a list of measured and predicted phases of these elements, in the same method. Most of those were relaxed by a learned potential and then loosely by DFT, which in a few left the potential's cell as it was.", "In our tests the cohesive energies of 22 transition metals missed by 0.4 eV per atom on average, and a compound carries its elements' errors in proportion.", "In our tests the cohesive energies of Th to Cm missed by up to 1 eV per atom.", "The density takes Pu's mass number as 244.", "The states at the Fermi level are averaged over about 0.1 eV.", "The formation energy leaves out zero-point energy, which matters with so much hydrogen.", "Our list of phases has no other structure of this formula, so none was compared.", "A partly filled 5f shell has several states in r²SCAN, and a calculation can end in one that is up to 0.1 eV per atom above the lowest, with another gap and another ranking of the magnetic orders. In our tests, r²SCAN's volumes for metals with moments on plutonium ran from 6% too small to 10% too large.", "The moments on plutonium are the spins alone, without the orbital moment, which opposes the spin and is usually as large or larger. The real moments on plutonium, and their order, may be quite different, and in many such metals they vanish. With five 5f electrons plutonium's real moment is about 1 μB at most, and with six it is zero, so a larger spin here doesn't mean a larger real moment.", "Plutonium has no stable isotope, so this crystal is radioactive.", "DFT can miss strong correlation in the 5f bands of plutonium, so the real states at the Fermi level may be quite different.", "r²SCAN can give a metal moments that are too large, or that the real one lacks, and can choose the wrong order."], "values": {"formation_energy_eV_per_atom": -0.457, "energy_above_hull_meV_per_atom": 69, "cohesive_energy_eV_per_atom": 3.09, "band_gap_eV": 0.0, "states_at_fermi_level_per_eV_per_atom": 0.64, "unenhanced_sommerfeld_coefficient_mJ_per_K2_per_mol_of_atoms": 1.51, "density_g_per_cm3": 10.13, "volume_Å3_per_atom": 10.0, "magnetic_order": "ferrimagnetic", "kind_of_order_is_decided_in_this_method": true, "net_moment_μB_per_formula_unit": 11.0, "formation_energy_with_spin_orbit_eV_per_atom": -0.435, "band_gap_with_spin_orbit_eV": 0.0, "states_at_fermi_level_with_spin_orbit_per_eV_per_atom": 0.53, "dimensions_of_bonding": 3, "is_polar": false, "nearest_neighbours_Å": {"Mn–H": 1.68, "Pu–H": 2.52}, "neighbours": {"Pu": "12 H at 2.52 Å, 4 Mn at 3.08 Å and 6 Pu at 3.56 Å [PuH₁₂ cuboctahedron]", "Mn": "6 H at 1.68 Å and 8 Pu at 3.08 Å [MnH₆ octahedron]", "H": "1 Mn at 1.68 Å and 4 Pu at 2.52 Å"}, "lowest_mixture_of_other_formulas": [{"formula": "PuH3", "space_group": "P6_3/mmc", "share_of_atoms": 0.889, "formation_energy_eV_per_atom": -0.592, "structure_is_from": "the Materials Project"}, {"formula": "Mn", "share_of_atoms": 0.111}], "energy_above_that_mixture_meV_per_atom": 69}, "structure": {"cell": {"a": 7.115}, "sites": [["Pu", "8c", 0.25, 0.25, 0.25], ["Mn", "4a", 0, 0, 0], ["H", "24e", 0.2361, 0, 0]], "relaxed_in": "r²SCAN", "before_relaxation": {"source": "a calculated one from the Alexandria database", "left_out_as_compressed": true, "compared_with": "the relaxed cell, which is over 3% larger"}}, "notes_on_the_results": {"notes": ["Through its 12 H, Pu shares faces with 6 Pu and 4 Mn, and corners with 12 Pu. Through its 6 H, Mn shares faces with 8 Pu.", "The formation energy is relative to distorted δ-Pu (not its usual form, antiferromagnetic in r²SCAN, unlike the real metal), antiferromagnetic δ-Mn (lower in r²SCAN than its usual form) and H₂ molecules.", "A distortion to a lower symmetry strains the crystal by up to 0.3% and shifts atoms by up to 0.02 Å, which is averaged out in the structure that is given. Before that averaging, half of Pu has 12 H at 2.49 to 2.53 Å and half has 12 H at 2.51 to 2.54 Å."]}, "run_times": {"relaxation_and_ground_state": ["The learned potential PET-OMat, first guess at the structure, which DFT may not use (9 atoms): 8 s on 4 vCPUs (AMD EPYC).", "r²SCAN single point, 13 runs (spin-polarised): from 7 s (9 atoms, 5×5×5 k-mesh) to 87 s (18 atoms, 216 k-points, light settings) on 4 vCPUs, summing to 4.7 min.", "r²SCAN single point, 11 runs (spin-polarised): from 11 s (18 atoms, 490 k-points) to 4.6 min (36 atoms, 108 k-points, light settings) on 16 vCPUs, summing to 13 min.", "r²SCAN single point (36 atoms, 256 k-points, spin-polarised): 11 min on 32 vCPUs (Intel Xeon).", "r²SCAN relaxation (9 atoms, 432 k-points, spin-polarised, 8 steps): 86 s on 4 vCPUs (AMD EPYC).", "r²SCAN relaxation, 6 runs (spin-polarised): from 38 s (18 atoms, 216 k-points, 6 steps) to 17 min (36 atoms, 256 k-points, 6 steps) on 16 vCPUs (Intel Xeon), summing to 47 min.", "r²SCAN single point with band energies, 2 runs (9 atoms, 10×10×10 k-mesh, spin-polarised): 30 s (bands at 22 k-points) and 40 s (bands at 371 k-points) on 16 vCPUs (Intel Xeon).", "r²SCAN single point with density of states (9 atoms, 192 k-points, 1,536-point k-mesh for the density of states, spin-polarised): 16 s on 16 vCPUs (Intel Xeon).", "r²SCAN+SOC single point with density of states (9 atoms, 192 k-points, 1,536-point k-mesh for the density of states): 1.9 min on 16 vCPUs (Intel Xeon).", "Together these used 23 vCPU-hours."]}}